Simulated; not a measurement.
{"formula": "K2B12F12", "space_group": "C2/c", "property": "surface energy and band edges", "of": {"face": "(0 0 1)", "terminations": ["F, with K at 0.24 Å and B at 1.36 Å beneath it as cut", "F, with B at 1.36 Å beneath it as cut"]}, "method": {"name": "r²SCAN on a slab", "program": "dft"}, "notes": ["The cut isn't flat, but goes round some atoms.", "The cut breaks 10.2 K–F (2.64 to 3.32 Å) bonds per nm², for the two new faces together.", "The slab's two sides differ, so its energy and stress are their means, and any pair of numbers is in the order of the terminations.", "The slab is bare and stoichiometric. A learned potential (PET-OMat) chose its cut.", "The remaining notes are on the crystal's structure and ground state.", "The gap in r²SCAN is typically 20 to 30% too narrow, by our tests."], "caution": "Some of these results are doubtful; see the notes after them.", "values": {"mean_surface_energy_J_per_m2": null, "ionisation_energy_eV": null, "electron_affinity_eV": null}, "structure": {"cell": {"a": 8.239, "b": 14.244, "c": 11.358, "beta": 93.24}, "sites": [["K", "4a", 0, 0, 0], ["K", "4e", 0, 0.3319, 0.25], ["B", "8f", 0.0329, 0.3298, 0.901], ["B", "8f", 0.0707, 0.2285, 0.8131], ["B", "8f", 0.0709, 0.4307, 0.8124], ["B", "8f", 0.1326, 0.2669, 0.672], ["B", "8f", 0.1332, 0.3921, 0.6713], ["B", "8f", 0.1969, 0.3298, 0.8031], ["F", "8f", 0.0615, 0.3312, 0.0213], ["F", "8f", 0.1217, 0.1429, 0.8595], ["F", "8f", 0.135, 0.487, 0.3604], ["F", "8f", 0.1411, 0.1654, 0.1565], ["F", "8f", 0.2393, 0.2119, 0.6127], ["F", "8f", 0.2454, 0.4436, 0.6128]], "relaxed_in": "r²SCAN", "starting_structure": "a calculated one from the Materials Project", "slab": {"atoms": 104, "thickness_A": 22.7, "surface_cell": {"a": 8.23, "b": 8.23, "gamma": 60.1}}}, "ground_state": {"method": "r²SCAN", "program": "dft", "energy_above_hull_meV_per_atom": 105, "magnetic_order": "none"}, "notes_on_the_results": {"notes": ["As cut, the slab has an electric field inside, from a polar cut or from charge that passes between its sides, and it wasn't relaxed. Another termination of this face needn't have one. Such a field tilts a slab's levels, and makes its energy depend on its thickness. So its figures are unreliable, and none is given as a value."], "on_the_method": {"known_error": "None applies, since it gives no value."}}, "run_times": {"this_property": ["The learned potential PET-OMat, first guess at the structure, which DFT may not use (52 atoms): 12 s on 4 vCPUs (AMD EPYC).", "The learned potential PET-OMat, screening and relaxations of candidate slabs, 5 runs: from 4.3 min (at most 128 atoms, 1 face) to 8.2 min (at most 128 atoms, 6 faces) on 16 vCPUs (AMD EPYC), summing to 31 min.", "r²SCAN relaxation in a fixed cell, 6 runs (cell with vacuum): from 35 s (104 atoms, 4 k-points, 4 steps) to 6.2 min (260 atoms, 2 k-points, 17 steps) on 16 vCPUs (Intel Xeon), summing to 17 min.", "r²SCAN single point, 17 runs: from 15 s (52 atoms, 3×3×3 k-mesh) to 11 min (104 atoms, 49 k-points, cell with vacuum) on 16 vCPUs, summing to 28 min.", "r²SCAN single point with band energies, 5 runs: from 10 s (52 atoms, 12 k-points, bands at 1 k-point) to 13 min (260 atoms, 6 k-points, bands at 11 k-points, cell with vacuum) on 16 vCPUs (Intel Xeon), summing to 22 min.", "HSE06 single point with band energies (52 atoms, 12 k-points, bands at 3 k-points): 39 s on 32 vCPUs (Intel Xeon).", "HSE06 single point, 3 runs (cell with vacuum): from 3.9 min (104 atoms, 4 k-points) to 5.7 min (156 atoms, 2 k-points) on 16 vCPUs (Intel Xeon), summing to 14 min.", "Together these used 30 vCPU-hours.", "These runs were for 4 cuts of its faces together."]}}